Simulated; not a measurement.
{"formula": "KLi3Th2Se6", "space_group": "C2/m", "property": "relaxed structure and formation energy", "method": {"name": "r²SCAN+rVV10", "program": "our DFT code"}, "notes": ["The values with spin–orbit coupling rest on a further run, with no atom moved. All the others leave it out. In our tests on ThN and ThTe, the coupling raised the formation energy by 0.01 eV per atom in our DFT code, but by 0.06 and 0.03 in VASP.", "The hull is built from a list of measured and predicted phases of these elements, in the same method. Most of those were relaxed by a learned potential and then loosely by DFT, which in a few left the potential's cell as it was.", "In our tests the cohesive energies of Th to Cm missed by up to 1 eV per atom.", "A label such as Li1 counts that element's sites, in the structure's order.", "The formation energy is relative to bcc K, bcc Li, fcc Th and trigonal Se.", "Our list of phases has no other structure of this formula, so none was compared.", "Thorium has no stable isotope, so this crystal is radioactive.", "The gap in r²SCAN+rVV10 is typically 20 to 30% too narrow, by our tests."], "caution": "Some of these results are doubtful; see the notes after them.", "values": {"formation_energy_eV_per_atom": -1.678, "energy_above_hull_meV_per_atom": 81, "cohesive_energy_eV_per_atom": 4.57, "band_gap_eV": 2.07, "gap_is_direct": false, "least_direct_gap_eV": 2.15, "density_g_per_cm3": 5.26, "volume_Å3_per_atom": 26.24, "magnetic_order": "none", "formation_energy_with_spin_orbit_eV_per_atom": -1.678, "band_gap_with_spin_orbit_eV": 2.05, "least_direct_gap_with_spin_orbit_eV": 2.12, "dimensions_of_bonding": 3, "is_polar": false, "nearest_neighbours_Å": {"Li–Se": 2.65, "Th–Se": 2.76, "K–Se": 3.2}, "neighbours": {"K": "6 Se (2 at 3.20 and 4 at 3.21 Å) [KSe₆ octahedron, angles 83 to 97°]", "Li1": "6 Se (2 at 2.83 and 4 at 2.87 Å) [LiSe₆ octahedron, angles 84 to 96°]", "Li2": "4 Se (1 at 2.65, 1 at 2.70 and 2 at 2.87 Å) [LiSe₄, with angles of 91, 92, 96 and 175°]", "Th": "6 Se at 2.76 to 3.01 Å [ThSe₆ octahedron, angles 83 to 99°]", "Se1": "3 Li (1 at 2.83 and 2 at 2.87 Å) and 3 Th (2 at 2.99 and 1 at 3.01 Å)", "Se2": "1 Li at 2.70 Å, 2 Th at 2.88 Å and 1 K at 3.20 Å", "Se3": "3 Li (1 at 2.65 and 2 at 2.87 Å), 1 Th at 2.76 Å and 2 K at 3.21 Å"}, "shortest_distances_of_other_pairs_Å": {"Li–Th": 3.97}, "lowest_mixture_of_other_formulas": [{"formula": "Li2Se", "space_group": "Fm-3m", "share_of_atoms": 0.375, "formation_energy_eV_per_atom": -1.42, "structure_is_from": "the Materials Project"}, {"formula": "ThSe2", "space_group": "Pnma", "share_of_atoms": 0.375, "formation_energy_eV_per_atom": -2.036, "structure_is_from": "the Materials Project"}, {"formula": "K2ThSe3", "space_group": "C2/m", "share_of_atoms": 0.25, "formation_energy_eV_per_atom": -1.852, "structure_is_from": "Alexandria"}], "energy_above_that_mixture_meV_per_atom": 81}, "structure": {"cell": {"a": 17.279, "b": 4.275, "c": 8.644, "beta": 99.45}, "sites": [["K", "2a", 0, 0, 0], ["Li", "2c", 0, 0, 0.5], ["Li", "4i", 0.3425, 0, 0.2102], ["Th", "4i", 0.3406, 0, 0.6731], ["Se", "4i", 0.1658, 0, 0.571], ["Se", "4i", 0.1856, 0, 0.1174], ["Se", "4i", 0.4975, 0, 0.2769]], "relaxed_in": "r²SCAN+rVV10", "before_relaxation": {"source": "a calculated one from the Alexandria database", "space_group": "C2/m", "cell": {"a": 17.021, "b": 4.303, "c": 9.531, "beta": 99.37}, "sites": [["K", "2a", 0, 0, 0], ["Li", "2c", 0, 0, 0.5], ["Li", "4i", 0.3461, 0, 0.27], ["Th", "4i", 0.3384, 0, 0.6701], ["Se", "4i", 0.1624, 0, 0.5533], ["Se", "4i", 0.1951, 0, 0.149], ["Se", "4i", 0.4972, 0, 0.2768]]}}, "notes_on_the_results": {"notes": ["DFT reaches this structure both by itself and after a learned potential has taken the relaxation's first steps. No distortion of lower symmetry was looked for, except any that an order of spins or orbitals brings, so the crystal may be unstable against one.", "The crystal's relaxation moved far from the starting structure.", "Through its 6 Se, Li1 shares edges with 6 Li and 4 Th, and corners with 2 Th. Through its 4 Se, Li2 shares edges with 2 Li and 3 Th, and corners with 2 Li (Li–Se–Li 96°) and 3 Th. Through its 6 Se, Th shares edges with 5 Li and 4 Th, and corners with 4 Li. That count leaves out K.", "No moments survive from a start with parallel spins.", "The band gap is indirect, from the zone-boundary point k = (0, 0, 0.5) to the zone-boundary point k = (1, 0, 0). The least direct gap lies at a point near k = (1, 0.04, 0). Here k is in the reciprocal axes of the conventional cell."], "on_the_method": {"known_error": "On compounds with a large volume per atom in our tests, it missed measured formation enthalpies by 0.06 eV per atom and volumes by 1.7% on average. Its competing phases and elements may have used any of our builds. Put on one zero, their energies agreed within 0.13 meV per atom in nine of ten, but about one magnetic run in fifty ended in another state."}}, "run_times": {"relaxation_and_ground_state": ["The learned potential PET-MAD, first guess at the structure, which DFT may not use (12 atoms): 14 s on 4 vCPUs (AMD EPYC).", "Our DFT code, r²SCAN+rVV10 single point, 3 runs (12 atoms): from 12 s (25 k-points) to 21 s (36 k-points, spin-polarised) on 4 vCPUs (Intel Xeon), summing to 54 s.", "Our DFT code, r²SCAN+rVV10 single point (12 atoms, 144 k-points): 10 s on 16 vCPUs (Intel Xeon).", "Our DFT code, r²SCAN+rVV10 relaxation, 3 runs (12 atoms): from 5 s (25 k-points, 2 steps) to 25 s (36 k-points, 9 steps) on 16 vCPUs (Intel Xeon), summing to 45 s.", "Our DFT code, r²SCAN+rVV10 single point with band energies (12 atoms, 36 k-points, bands at 65 k-points): 11 s on 16 vCPUs (Intel Xeon).", "Our DFT code, r²SCAN+rVV10 single point with band energies, 2 runs (12 atoms, 36 k-points): 14 s (bands at 18 k-points) and 17 s (bands at 15 k-points) on 4 vCPUs (Intel Xeon).", "Our DFT code, r²SCAN+rVV10+SOC single point with band energies (12 atoms, 25 k-points, bands at 11 k-points): 14 s on 16 vCPUs (Intel Xeon).", "Together these used 28 vCPU-minutes."]}}